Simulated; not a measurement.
{"material": "amorphous SiO₂/largely crystalline HfO₂ with an oxide layer of 50% Ca and 50% Dy", "family": "dipole layers between amorphous silica and largely crystalline hafnia", "design": {"dopant": "Ca", "codopant": "Dy", "share": 50}, "added_cations_1e14_per_cm2": {"Ca": 3.63, "Dy": 3.63}, "method": "Learned potentials made this structure. NEP89 quenched the two films, and PET-MAD relaxed them, and then, with every mass set to 25 u, melted the middle of the stack at 5000 K, held it at 3200 K for 4.5 ps, cooled it to 1400 K in 9 ps and then to 100 K, and relaxed it. r²SCAN in our DFT code at 500 eV (PAW, Γ point, dipole correction) then relaxed it for up to 12 steps, towards 0.12 eV/Å. Atoms tagged 0 stayed where the potentials put them, and those tagged 2 moved as one body. The undoped stacks' and crystalline oxides' values were calculated beforehand in our DFT code, with the same PAW files. A threshold shift is the vacuum step of a blank, which is the same stack with a layer of HfO₂, less this stack's. The learned potential is poor for open 4f shells, so it melted Y in place of Dy, and only the DFT relaxation tells the two apart. There Dy is trivalent, with its 4f electrons held in the core, so their levels are left out of the gap.", "check_against_measurements": "This method missed its check: for six elements, differences between mean shifts were 0.32 V off, where 0.25 was allowed and predicting no change gives 0.44. That supports a large change's direction, and not its size. The other quantities are unchecked. No measured shift was compared for Ca. Measured with Dy alone, in other stacks: about −0.25 V from a 1 nm cap, of which an unknown share reached the interface (Van Elshocht et al., Journal of Vacuum Science and Technology B 27, 209, 2009).", "limits": "There is no silicon channel, gate metal or fixed charge, and the layer was put at the interface by hand. The potentials have no explicit long-range electrostatics. PET-MAD's energies favour large dipoles more than r²SCAN's do, so it probably exaggerates differences between layers. The slab's free faces can set its gap. The melt's height is fixed by an assumed volume for each oxide, which the added thickness mostly repeats.", "note": "This is one small glass. Its step scatters from glass to glass by 0.6 to 1.2 V, depending on the layer, so only the mean of many is a prediction. A state's shares are as our DFT code divides it among the atoms, and another division would give other shares.", "caution": "Some of these results are doubtful; see the notes after them.", "zero_of_the_shifts": "The blank only adds HfO₂ to HfO₂, which should shift nothing, yet its vacuum step lies 0.26 ± 0.05 V from that of the stack with no layer, for an unknown cause. So the zero of these shifts is unsure by about that much, and those from the blank were mostly more negative than the measured ones.", "threshold_shift_of_all_cells_V": {"mean": -0.68, "standard_error": 0.082, "cells": 128, "mean_from_the_stack_with_no_layer": -0.415}, "r2SCAN": {"vacuum_step_hafnia_less_silica_eV": -0.031, "slab_gap_eV": 4.209, "highest_filled_state_shares": {"O": 0.95, "Si": 0.0, "Hf": 0.05, "Ca": 0.0, "Dy": 0.0}, "lowest_empty_state_shares": {"O": 0.64, "Si": 0.15, "Hf": 0.13, "Ca": 0.04, "Dy": 0.04}, "threshold_shift_V": -1.643, "largest_force_left_eV_per_angstrom": 0.107, "dopants": {"Ca": {"effective_coordination_number": 5.76, "oxygen_bond_angstrom": 2.42, "share_of_its_oxygens_on_Si": 0.52, "share_of_its_oxygens_on_Hf": 0.48}, "Dy": {"effective_coordination_number": 5.35, "oxygen_bond_angstrom": 2.282, "share_of_its_oxygens_on_Si": 0.65, "share_of_its_oxygens_on_Hf": 0.35}}, "Si_O_Si_bridges": 42, "oxygens_on_one_Si": 12, "O_O_bonds": 0}, "structure_from_the_learned_potentials": {"cell_angstrom": [10.5, 10.5, 29.0], "elements": "O O O Si O O O Si Si Si O O O O Si O O O O O O O O O O Si Si O O O Si Si O Si O O Si O O O Si Si Si O Si O O Si O O O O O O O O Si O Si O O Si Si O Si O Si Si O Si O O O Hf O O Hf O O Hf O O O Hf O O Hf Hf Hf O O Hf Hf O O O Hf Hf O O O O O O O Hf O Hf Hf Hf O O O O O O O Hf O O Hf O O Hf O Hf O O O Hf Hf O Hf O O O O O O O O Hf Hf O O O O O O Ca Dy O O Dy O Ca Ca Dy O Dy Ca O", "tags": "100111011010110110000010100110101110001000001010011100100010110000110111221221111112122221112211212222122111121212221111221121111111212112222121111111111111111111", "positions_angstrom": [[1.007, 10.496, 11.769], [8.244, 7.063, 5.209], [1.873, 1.411, 7.028], [2.837, 6.768, 11.754], [4.749, 8.599, 14.409], [2.384, 6.227, 10.224], [1.326, 9.439, 7.297], [7.894, 5.915, 11.097], [9.55, 2.575, 9.603], [7.905, 9.722, 8.504], [1.758, 2.469, 12.7], [9.821, 8.393, 6.487], [9.437, 5.835, 11.727], [10.489, 4.39, 13.671], [4.308, 3.884, 6.418], [3.554, 9.937, 12.257], [5.91, 3.111, 9.725], [9.495, 9.501, 8.834], [7.973, 9.884, 5.294], [5.726, 4.216, 5.694], [7.394, 2.097, 5.561], [3.8, 10.243, 7.522], [7.963, 5.399, 13.807], [7.485, 3.846, 7.611], [7.676, 5.989, 9.479], [7.238, 3.66, 5.998], [0.405, 1.994, 6.778], [0.205, 2.297, 10.719], [7.232, 4.479, 11.477], [1.698, 5.361, 7.764], [7.339, 8.996, 11.4], [2.68, 9.256, 8.145], [3.57, 3.749, 10.742], [2.269, 9.559, 11.357], [9.916, 1.463, 13.257], [7.784, 0.582, 7.624], [1.443, 4.853, 6.234], [3.001, 4.612, 5.723], [8.172, 2.132, 10.342], [8.394, 4.509, 5.219], [8.338, 4.94, 8.469], [3.43, 1.327, 7.418], [1.965, 6.646, 8.703], [0.536, 7.417, 8.76], [9.517, 5.635, 13.408], [4.382, 4.26, 8.021], [9.453, 4.19, 9.428], [0.031, 8.687, 7.89], [7.431, 8.528, 7.466], [2.469, 9.587, 9.752], [6.08, 9.493, 12.331], [8.596, 9.731, 12.032], [0.649, 3.451, 6.141], [0.347, 5.81, 5.43], [7.077, 9.538, 9.869], [4.195, 2.248, 6.33], [9.213, 5.822, 5.745], [9.158, 5.789, 7.372], [6.86, 2.95, 10.995], [9.852, 1.128, 5.897], [1.774, 8.067, 11.901], [6.901, 4.465, 14.635], [8.248, 0.815, 6.07], [3.086, 7.684, 8.085], [8.273, 8.459, 6.051], [10.147, 2.132, 8.173], [4.666, 8.849, 12.829], [4.349, 3.334, 9.4], [3.798, 1.894, 8.89], [0.57, 1.536, 12.145], [4.285, 7.48, 11.965], [7.319, 7.36, 11.55], [9.186, 1.11, 21.515], [5.262, 9.946, 22.216], [8.36, 6.918, 18.513], [3.988, 2.804, 23.413], [5.462, 6.267, 21.903], [0.024, 9.902, 19.503], [9.557, 7.971, 21.02], [1.0, 4.877, 18.54], [3.34, 10.363, 16.159], [8.869, 3.908, 21.223], [1.796, 1.322, 17.666], [2.882, 7.83, 23.16], [5.437, 2.542, 19.773], [1.094, 4.48, 21.72], [5.356, 2.734, 21.873], [7.816, 1.067, 23.051], [0.424, 6.476, 21.703], [2.926, 2.681, 15.105], [0.549, 2.866, 19.792], [6.273, 0.591, 19.323], [2.642, 4.483, 23.023], [3.443, 9.784, 23.608], [0.553, 3.548, 17.053], [7.247, 6.826, 20.841], [0.023, 2.678, 21.98], [1.256, 10.01, 16.764], [6.061, 8.215, 22.705], [6.91, 6.054, 23.401], [3.848, 4.387, 21.378], [6.376, 4.452, 21.496], [4.566, 3.479, 17.376], [8.776, 9.588, 23.014], [1.187, 8.425, 22.25], [8.178, 5.088, 19.656], [8.816, 3.709, 18.351], [5.146, 9.501, 16.227], [4.617, 4.403, 19.29], [8.037, 7.689, 22.575], [1.135, 9.799, 14.85], [9.184, 2.737, 23.533], [5.164, 0.703, 17.674], [1.511, 2.813, 23.585], [1.612, 6.238, 23.464], [1.166, 0.821, 22.045], [7.429, 9.465, 19.707], [6.6, 7.857, 18.963], [6.883, 5.229, 16.08], [4.915, 6.486, 19.799], [10.273, 9.917, 21.452], [3.915, 7.857, 21.502], [7.466, 2.948, 14.831], [3.513, 1.8, 16.834], [6.199, 0.124, 23.791], [10.451, 7.856, 18.898], [7.002, 8.739, 17.07], [10.14, 5.744, 19.866], [2.964, 5.214, 18.412], [3.449, 7.936, 19.351], [10.087, 2.128, 18.257], [8.691, 9.803, 14.712], [7.948, 4.38, 22.898], [6.203, 2.188, 12.242], [6.479, 1.006, 21.486], [6.426, 4.916, 18.654], [10.064, 1.033, 16.45], [6.709, 2.819, 23.381], [9.34, 6.113, 22.911], [3.865, 1.008, 21.537], [4.067, 6.095, 23.422], [8.376, 10.194, 16.6], [2.741, 1.203, 23.184], [4.952, 9.43, 19.839], [1.65, 7.095, 20.016], [7.953, 1.158, 18.139], [9.879, 8.884, 17.112], [1.986, 8.636, 18.068], [9.932, 7.001, 14.134], [1.07, 4.41, 11.387], [10.261, 9.074, 13.462], [0.341, 6.36, 17.46], [2.632, 5.488, 12.681], [3.845, 3.454, 13.005], [6.514, 0.311, 15.476], [6.898, 3.106, 17.201], [8.831, 6.761, 16.282], [0.658, 2.667, 14.962], [4.719, 7.841, 17.602], [7.573, 0.938, 13.633], [4.639, 5.623, 16.341], [5.336, 4.546, 14.15]]}, "structure_after_r2SCAN": {"cell_angstrom": [10.5, 10.5, 29.0], "elements": "O O O Si O O O Si Si Si O O O O Si O O O O O O O O O O Si Si O O O Si Si O Si O O Si O O O Si Si Si O Si O O Si O O O O O O O O Si O Si O O Si Si O Si O Si Si O Si O O O Hf O O Hf O O Hf O O O Hf O O Hf Hf Hf O O Hf Hf O O O Hf Hf O O O O O O O Hf O Hf Hf Hf O O O O O O O Hf O O Hf O O Hf O Hf O O O Hf Hf O Hf O O O O O O O O Hf Hf O O O O O O Ca Dy O O Dy O Ca Ca Dy O Dy Ca O", "tags": "100111011010110110000010100110101110001000001010011100100010110000110111221221111112122221112211212222122111121212221111221121111111212112222121111111111111111111", "positions_angstrom": [[1.071, 10.559, 11.703], [8.244, 7.063, 5.209], [1.873, 1.411, 7.028], [2.916, 6.831, 11.725], [4.778, 8.672, 14.331], [2.424, 6.264, 10.213], [1.326, 9.439, 7.297], [7.948, 5.983, 11.047], [9.569, 2.598, 9.605], [7.905, 9.722, 8.504], [1.848, 2.524, 12.611], [9.821, 8.393, 6.487], [9.533, 5.948, 11.554], [10.592, 4.512, 13.485], [4.308, 3.884, 6.418], [3.636, 10.017, 12.18], [5.936, 3.137, 9.672], [9.495, 9.501, 8.834], [7.973, 9.884, 5.294], [5.726, 4.216, 5.694], [7.394, 2.097, 5.561], [3.8, 10.243, 7.522], [8.081, 5.583, 13.588], [7.485, 3.846, 7.611], [7.667, 6.02, 9.433], [7.238, 3.66, 5.998], [0.405, 1.994, 6.778], [0.272, 2.342, 10.655], [7.29, 4.532, 11.411], [1.698, 5.361, 7.764], [7.394, 9.058, 11.358], [2.68, 9.256, 8.145], [3.586, 3.791, 10.696], [2.33, 9.611, 11.332], [9.97, 1.578, 13.151], [7.784, 0.582, 7.624], [1.443, 4.853, 6.234], [3.001, 4.612, 5.723], [8.198, 2.17, 10.373], [8.394, 4.509, 5.219], [8.338, 4.94, 8.469], [3.43, 1.327, 7.418], [1.965, 6.646, 8.703], [0.536, 7.417, 8.76], [9.65, 5.779, 13.231], [4.382, 4.26, 8.021], [9.458, 4.203, 9.405], [0.031, 8.687, 7.89], [7.431, 8.528, 7.466], [2.49, 9.617, 9.73], [6.157, 9.567, 12.298], [8.673, 9.823, 11.888], [0.649, 3.451, 6.141], [0.347, 5.81, 5.43], [7.044, 9.571, 9.837], [4.195, 2.248, 6.33], [9.213, 5.822, 5.745], [9.158, 5.789, 7.372], [6.871, 3.02, 10.954], [9.852, 1.128, 5.897], [1.854, 8.123, 11.883], [7.028, 4.66, 14.44], [8.248, 0.815, 6.07], [3.086, 7.684, 8.085], [8.273, 8.459, 6.051], [10.147, 2.132, 8.173], [4.736, 8.925, 12.753], [4.365, 3.334, 9.384], [3.798, 1.894, 8.89], [0.654, 1.6, 12.081], [4.363, 7.563, 11.876], [7.376, 7.429, 11.496], [9.218, 1.447, 21.272], [5.295, 10.284, 21.972], [8.413, 7.242, 18.291], [4.021, 3.141, 23.17], [5.494, 6.604, 21.66], [0.06, 10.247, 19.246], [9.598, 8.308, 20.765], [1.012, 5.155, 18.324], [3.406, 10.656, 15.955], [8.901, 4.247, 20.985], [1.85, 1.635, 17.424], [2.914, 8.167, 22.916], [5.499, 2.873, 19.514], [1.126, 4.817, 21.477], [5.388, 3.071, 21.63], [7.848, 1.404, 22.808], [0.457, 6.813, 21.46], [3.022, 2.913, 14.929], [0.579, 3.182, 19.548], [6.327, 0.9, 19.119], [2.674, 4.82, 22.779], [3.475, 10.122, 23.365], [0.554, 3.819, 16.833], [7.286, 7.142, 20.598], [0.056, 3.015, 21.737], [1.322, 10.302, 16.557], [6.094, 8.553, 22.461], [6.943, 6.392, 23.157], [3.88, 4.724, 21.134], [6.409, 4.79, 21.253], [4.629, 3.802, 17.134], [8.808, 9.925, 22.77], [1.22, 8.762, 22.007], [8.21, 5.415, 19.417], [8.841, 4.004, 18.153], [5.19, 9.763, 16.053], [4.654, 4.736, 19.054], [8.069, 8.026, 22.331], [1.205, 10.108, 14.641], [9.217, 3.074, 23.289], [5.255, 1.013, 17.438], [1.543, 3.15, 23.342], [1.645, 6.576, 23.221], [1.198, 1.158, 21.801], [7.474, 9.776, 19.527], [6.642, 8.167, 18.77], [7.026, 5.464, 15.855], [4.936, 6.807, 19.569], [10.306, 10.254, 21.208], [3.948, 8.194, 21.258], [7.592, 3.149, 14.64], [3.603, 2.083, 16.671], [6.232, 0.461, 23.547], [10.489, 8.16, 18.675], [7.045, 9.033, 16.899], [10.171, 6.06, 19.637], [2.972, 5.476, 18.202], [3.484, 8.255, 19.133], [10.102, 2.403, 18.054], [8.724, 9.939, 14.551], [7.98, 4.718, 22.655], [6.149, 2.299, 12.187], [6.511, 1.343, 21.243], [6.454, 5.291, 18.398], [10.111, 1.288, 16.248], [6.742, 3.157, 23.138], [9.373, 6.45, 22.667], [3.898, 1.345, 21.294], [4.099, 6.432, 23.179], [8.436, 10.447, 16.423], [2.774, 1.54, 22.94], [4.995, 9.765, 19.593], [1.69, 7.403, 19.779], [8.008, 1.438, 17.927], [9.942, 9.149, 16.88], [2.03, 8.932, 17.838], [10.078, 7.133, 13.965], [1.218, 4.43, 11.33], [10.314, 9.218, 13.358], [0.367, 6.642, 17.239], [2.749, 5.555, 12.652], [3.978, 3.539, 12.956], [6.563, 0.532, 15.244], [6.937, 3.392, 17.034], [8.909, 7.023, 16.079], [0.748, 2.826, 14.833], [4.757, 8.144, 17.391], [7.675, 1.113, 13.476], [4.799, 5.942, 16.092], [5.469, 4.74, 13.964]]}, "notes_on_the_results": {"known_limit": "Where our DFT code holds a lanthanide's 4f shell in the core, it uses pslibrary's PAW files with an added f projector. That projector was set by agreement with VASP, so a repeat in VASP isn't wholly independent. "}, "run_times": ["melt and quench of 2 cells with the learned potential PET-MAD, 64 runs (162 atoms): 2,986 to 5,353 s each on 4 vCPUs (AMD EPYC, Intel Xeon).", "r²SCAN relaxation in our DFT code, 128 runs (162 atoms): 137 to 1,012 s each on 16 vCPUs (AMD EPYC, Intel Xeon).", "HSE06 single point in our DFT code, 4 runs (162 atoms): 480 to 729 s each on 16 vCPUs (AMD EPYC)."]}